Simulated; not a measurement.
{"formula": "BeSiAsP", "space_group": "I2_12_12_1", "property": "surface energy and band edges", "of": {"face": "(0 0 1)", "terminations": ["BeSi, with 2 P at 1.25 Å beneath it as cut", "2 As, with BeSi at 1.35 Å beneath it as cut"]}, "method": {"name": "r²SCAN on a slab", "program": "dft"}, "notes": ["The cut breaks 7.3 Be–As (2.24 Å) and 7.3 Si–As (2.34 Å) bonds per nm², for the two new faces together.", "The slab's two sides differ, so its energy and stress are their means, and any pair of numbers is in the order of the terminations.", "The slab is bare and stoichiometric. A learned potential (PET-OMat) chose its cut.", "The remaining notes are on the crystal's structure and ground state.", "The gap in r²SCAN is typically 20 to 30% too narrow, by our tests."], "caution": "Some of these results are doubtful; see the notes after them.", "structure": {"cell": {"a": 5.221, "b": 5.233, "c": 10.416}, "sites": [["Be", "4c", 0, 0.25, 0.119], ["Si", "4c", 0, 0.25, 0.6213], ["As", "4a", 0.7692, 0, 0.25], ["P", "4b", 0.25, 0.0107, 0]], "relaxed_in": "r²SCAN", "starting_structure": "a calculated one from the Open Quantum Materials Database", "slab": {"atoms": 64, "thickness_A": 20.8, "surface_cell": {"a": 7.39, "b": 7.39, "gamma": 89.9}}}, "values": {"mean_surface_energy_J_per_m2": null, "ionisation_energy_eV": null, "electron_affinity_eV": null}, "ground_state": {"method": "r²SCAN", "program": "dft", "energy_above_hull_meV_per_atom": 8, "magnetic_order": "none"}, "notes_on_the_results": {"notes": ["As cut, the slab has an electric field inside, from a polar cut or from charge that passes between its sides, and it wasn't relaxed. Another termination of this face needn't have one. Such a field tilts a slab's levels, and makes its energy depend on its thickness. So its figures are unreliable, and none is given as a value."], "on_the_method": {"known_error": "None applies, since it gives no value."}}, "run_times": {"this_property": ["The learned potential PET-OMat, first guess at the structure, which DFT may not use (8 atoms): 10 s on 4 vCPUs (Intel Xeon).", "The learned potential PET-OMat, screening and relaxations of candidate slabs, 3 runs (at most 128 atoms): from 44 s (1 face) to 3.3 min (14 faces) on 16 vCPUs (AMD EPYC), summing to 5.1 min.", "r²SCAN single point, 27 runs: from 8 s (24 atoms, 16 k-points, cell with vacuum) to 2.6 min (80 atoms, 54 k-points, cell with vacuum) on 16 vCPUs (AMD EPYC), summing to 19 min.", "r²SCAN single point, 8 runs: from 8 s (8 atoms, 96 k-points) to 30 s (16 atoms, 144 k-points) on 4 vCPUs (AMD EPYC), summing to 2.1 min.", "r²SCAN relaxation in a fixed cell, 11 runs (cell with vacuum): from 16 s (24 atoms, 9 k-points, 6 steps) to 94 s (40 atoms, 42 k-points, 7 steps) on 16 vCPUs (AMD EPYC), summing to 7.2 min.", "r²SCAN single point with band energies, 4 runs (cell with vacuum): from 51 s (40 atoms, 25 k-points, bands at 20 k-points) to 92 s (80 atoms, 18 k-points, bands at 18 k-points) on 16 vCPUs (AMD EPYC), summing to 5.2 min.", "r²SCAN single point with band energies, 2 runs (8 atoms, bands at 1 k-point): 6 s (48 k-points) and 8 s (5×5×5 k-mesh) on 4 vCPUs (AMD EPYC).", "HSE06 single point with band energies, 2 runs (8 atoms, 5×5×5 k-mesh): 11 s (bands at 1 k-point) and 13 s (bands at 2 k-points) on 16 vCPUs (AMD EPYC).", "HSE06 single point, 5 runs (cell with vacuum): from 27 s (24 atoms, 9 k-points) to 2.2 min (48 atoms, 8 k-points) on 16 vCPUs (AMD EPYC), summing to 6.5 min.", "Together these used 12 vCPU-hours.", "These runs were for 6 cuts of its faces together."]}}